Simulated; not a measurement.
{"formula": "CoV2O6", "space_group": "P-1", "property": "infrared spectrum", "method": {"name": "r²SCAN+U (U = 2.3 eV on Co and 1 eV on V), from the harmonic vibrations at Γ and the Born charges, with those charges from Berry phases, and with the electronic permittivity in HSE06", "program": "dft", "known_error": "In our tests of r²SCAN on 200 measured infrared and Raman lines of 41 crystals, half of the frequencies were within 1.6% and nine in ten within 7%, soft ones worst, but no intensity was compared with a measurement; none of those tests was on a magnet."}, "notes": ["In our tests HSE06's electronic permittivity was 5% below the measured one in MnO, and 7 to 25% below PBEsol+U's in four oxides.", "By symmetry, the optical modes are 39Ag, seen in Raman spectra alone; and 39Au, seen in infrared spectra alone.", "Only a few kinds of bond are examined in naming a mode's motion, so it may also stretch others.", "The lines are at their harmonic, transverse frequencies. Stability away from Γ wasn't calculated. Intensities are areas, averaged over directions and for a mole of the formula as it's written. A relative one has the largest as 100, and is null where symmetry forbids the line. Only the main shares of the kinetic energy are given.", "The remaining notes are on the crystal's structure and ground state.", "In our tests on oxides, the gap in r²SCAN with a U missed measured ones by 0.5 eV on average, and was about as often too wide as too narrow.", "r²SCAN+U can choose the wrong magnetic order, or give one to a crystal that really has none."], "caution": "Some of these results are doubtful; see the notes after them.", "structure": {"cell": {"a": 4.799, "b": 7.198, "c": 8.866, "alpha": 102.11, "beta": 90.15, "gamma": 93.88}, "sites": [["Co", "1a", 0, 0, 0], ["Co", "2i", 0.0137, 0.0143, 0.6671], ["V", "2i", 0.1196, 0.5823, 0.7632], ["V", "2i", 0.4545, 0.7121, 0.1066], ["V", "2i", 0.4583, 0.7122, 0.4687], ["O", "2i", 0.1076, 0.8211, 0.8009], ["O", "2i", 0.172, 0.8446, 0.1405], ["O", "2i", 0.173, 0.8438, 0.48], ["O", "2i", 0.2029, 0.5237, 0.2536], ["O", "2i", 0.2981, 0.5252, 0.5858], ["O", "2i", 0.2976, 0.5273, 0.9224], ["O", "2i", 0.3412, 0.1686, 0.3936], ["O", "2i", 0.3443, 0.1676, 0.9897], ["O", "2i", 0.3654, 0.2171, 0.7011]], "relaxed_in": "r²SCAN+U (U = 2.3 eV on Co and 1 eV on V)", "starting_structure": "a measured one from the Crystallography Open Database"}, "values": {"infrared_active_lines": 39, "strongest_line_cm-1": 690, "its_intensity_km_per_mol": 1359, "total_intensity_km_per_mol": 9887, "highest_polar_longitudinal_frequency_cm-1": 1024, "lines": [{"frequency_cm-1": 103, "symmetry": "Au", "relative_intensity": 0, "raman_active": false, "kinetic_energy": "Co 39%, V 34%, O 27%"}, {"frequency_cm-1": 123, "symmetry": "Ag", "relative_intensity": null, "raman_active": true, "kinetic_energy": "V 34%, O 33%, Co 32%"}, {"frequency_cm-1": 130, "symmetry": "Ag", "relative_intensity": null, "raman_active": true, "kinetic_energy": "O 44%, Co 36%, V 20%"}, {"frequency_cm-1": 133, "symmetry": "Au", "relative_intensity": 8, "raman_active": false, "kinetic_energy": "V 39%, O 31%, Co 30%"}, {"frequency_cm-1": 136, "symmetry": "Ag", "relative_intensity": null, "raman_active": true, "kinetic_energy": "V 54%, O 42%"}, {"frequency_cm-1": 140, "symmetry": "Au", "relative_intensity": 4, "raman_active": false, "kinetic_energy": "O 45%, V 31%, Co 24%"}, {"frequency_cm-1": 143, "symmetry": "Ag", "relative_intensity": null, "raman_active": true, "kinetic_energy": "O 45%, V 28%, Co 27%"}, {"frequency_cm-1": 163, "symmetry": "Au", "relative_intensity": 5, "raman_active": false, "kinetic_energy": "Co 50%, O 33%, V 17%"}, {"frequency_cm-1": 172, "symmetry": "Ag", "relative_intensity": null, "raman_active": true, "kinetic_energy": "O 51%, Co 26%, V 23%"}, {"frequency_cm-1": 172, "symmetry": "Au", "relative_intensity": 6, "raman_active": false, "kinetic_energy": "Co 37%, V 34%, O 29%"}, {"frequency_cm-1": 178, "symmetry": "Au", "relative_intensity": 3, "raman_active": false, "kinetic_energy": "O 78%, Co 17%"}, {"frequency_cm-1": 179, "symmetry": "Ag", "relative_intensity": null, "raman_active": true, "kinetic_energy": "O 44%, V 29%, Co 27%"}, {"frequency_cm-1": 180, "symmetry": "Ag", "relative_intensity": null, "raman_active": true, "kinetic_energy": "O 45%, V 39%, Co 15%"}, {"frequency_cm-1": 187, "symmetry": "Au", "relative_intensity": 1, "raman_active": false, "kinetic_energy": "O 64%, V 22%"}, {"frequency_cm-1": 192, "symmetry": "Au", "relative_intensity": 2, "raman_active": false, "kinetic_energy": "O 35%, Co 33%, V 31%"}, {"frequency_cm-1": 193, "symmetry": "Ag", "relative_intensity": null, "raman_active": true, "kinetic_energy": "O 50%, V 37%"}, {"frequency_cm-1": 210, "symmetry": "Au", "relative_intensity": 7, "raman_active": false, "kinetic_energy": "O 41%, Co 37%, V 22%"}, {"frequency_cm-1": 211, "symmetry": "Ag", "relative_intensity": null, "raman_active": true, "kinetic_energy": "O 57%, Co 26%, V 18%"}, {"frequency_cm-1": 220, "symmetry": "Au", "relative_intensity": 15, "raman_active": false, "kinetic_energy": "O 47%, Co 39%"}, {"frequency_cm-1": 220, "symmetry": "Ag", "relative_intensity": null, "raman_active": true, "kinetic_energy": "O 53%, V 45%"}, {"frequency_cm-1": 228, "symmetry": "Ag", "relative_intensity": null, "raman_active": true, "kinetic_energy": "O 53%, V 40%"}, {"frequency_cm-1": 234, "symmetry": "Ag", "relative_intensity": null, "raman_active": true, "kinetic_energy": "O 63%, V 27%"}, {"frequency_cm-1": 239, "symmetry": "Au", "relative_intensity": 8, "raman_active": false, "kinetic_energy": "O 67%, Co 18%"}, {"frequency_cm-1": 245, "symmetry": "Ag", "relative_intensity": null, "raman_active": true, "kinetic_energy": "O 75%, V 17%"}, {"frequency_cm-1": 246, "symmetry": "Au", "relative_intensity": 0, "raman_active": false, "kinetic_energy": "O 50%, Co 26%, V 24%"}, {"frequency_cm-1": 260, "symmetry": "Ag", "relative_intensity": null, "raman_active": true, "kinetic_energy": "O 72%, Co 17%"}, {"frequency_cm-1": 262, "symmetry": "Au", "relative_intensity": 10, "raman_active": false, "kinetic_energy": "Co 40%, O 40%, V 20%"}, {"frequency_cm-1": 272, "symmetry": "Ag", "relative_intensity": null, "raman_active": true, "kinetic_energy": "O 65%, V 33%"}, {"frequency_cm-1": 277, "symmetry": "Au", "relative_intensity": 6, "raman_active": false, "kinetic_energy": "O 52%, Co 37%"}, {"frequency_cm-1": 297, "symmetry": "Au", "relative_intensity": 26, "raman_active": false, "kinetic_energy": "O 79%, V 19%"}, {"frequency_cm-1": 300, "symmetry": "Ag", "relative_intensity": null, "raman_active": true, "kinetic_energy": "O 68%, V 24%"}, {"frequency_cm-1": 308, "symmetry": "Au", "relative_intensity": 17, "raman_active": false, "kinetic_energy": "O 75%, V 16%"}, {"frequency_cm-1": 316, "symmetry": "Au", "relative_intensity": 17, "raman_active": false, "kinetic_energy": "O 64%, V 29%"}, {"frequency_cm-1": 319, "symmetry": "Ag", "relative_intensity": null, "raman_active": true, "kinetic_energy": "O 59%, V 32%"}, {"frequency_cm-1": 323, "symmetry": "Ag", "relative_intensity": null, "raman_active": true, "kinetic_energy": "O 74%, V 25%"}, {"frequency_cm-1": 329, "symmetry": "Ag", "relative_intensity": null, "raman_active": true, "kinetic_energy": "O 74%, V 17%"}, {"frequency_cm-1": 332, "symmetry": "Au", "relative_intensity": 15, "raman_active": false, "kinetic_energy": "O 74%, Co 17%"}, {"frequency_cm-1": 341, "symmetry": "Ag", "relative_intensity": null, "raman_active": true, "kinetic_energy": "O 71%, V 18%"}, {"frequency_cm-1": 343, "symmetry": "Au", "relative_intensity": 0, "raman_active": false, "kinetic_energy": "O 70%, V 24%"}, {"frequency_cm-1": 347, "symmetry": "Au", "relative_intensity": 0, "raman_active": false, "kinetic_energy": "O 90%"}, {"frequency_cm-1": 362, "symmetry": "Ag", "relative_intensity": null, "raman_active": true, "kinetic_energy": "O 86%"}, {"frequency_cm-1": 366, "symmetry": "Au", "relative_intensity": 2, "raman_active": false, "kinetic_energy": "O 72%, V 20%"}, {"frequency_cm-1": 370, "symmetry": "Ag", "relative_intensity": null, "raman_active": true, "kinetic_energy": "O 81%, V 18%"}, {"frequency_cm-1": 383, "symmetry": "Au", "relative_intensity": 9, "raman_active": false, "kinetic_energy": "O 73%, V 23%"}, {"frequency_cm-1": 386, "symmetry": "Au", "relative_intensity": 5, "raman_active": false, "kinetic_energy": "O 77%, V 17%"}, {"frequency_cm-1": 388, "symmetry": "Ag", "relative_intensity": null, "raman_active": true, "kinetic_energy": "O 91%"}, {"frequency_cm-1": 398, "symmetry": "Au", "relative_intensity": 4, "raman_active": false, "kinetic_energy": "O 83%"}, {"frequency_cm-1": 412, "symmetry": "Ag", "relative_intensity": null, "raman_active": true, "kinetic_energy": "O 92%"}, {"frequency_cm-1": 418, "symmetry": "Au", "relative_intensity": 8, "raman_active": false, "kinetic_energy": "O 76%, V 21%"}, {"frequency_cm-1": 425, "symmetry": "Ag", "relative_intensity": null, "raman_active": true, "kinetic_energy": "O 77%, V 22%"}, {"frequency_cm-1": 430, "symmetry": "Au", "relative_intensity": 24, "raman_active": false, "kinetic_energy": "O 86%"}, {"frequency_cm-1": 436, "symmetry": "Ag", "relative_intensity": null, "raman_active": true, "kinetic_energy": "O 90%"}, {"frequency_cm-1": 440, "symmetry": "Ag", "relative_intensity": null, "raman_active": true, "kinetic_energy": "O 79%, V 19%"}, {"frequency_cm-1": 445, "symmetry": "Au", "relative_intensity": 2, "raman_active": false, "kinetic_energy": "O 92%"}, {"frequency_cm-1": 465, "symmetry": "Au", "relative_intensity": 13, "raman_active": false, "kinetic_energy": "O 94%"}, {"frequency_cm-1": 479, "symmetry": "Ag", "relative_intensity": null, "raman_active": true, "kinetic_energy": "O 91%"}, {"frequency_cm-1": 500, "symmetry": "Ag", "relative_intensity": null, "raman_active": true, "kinetic_energy": "O 89%"}, {"frequency_cm-1": 527, "symmetry": "Au", "relative_intensity": 27, "raman_active": false, "kinetic_energy": "O 81%, V 17%"}, {"frequency_cm-1": 528, "symmetry": "Ag", "relative_intensity": null, "raman_active": true, "kinetic_energy": "O 68%, V 32%", "motion": "stretches V–O"}, {"frequency_cm-1": 549, "symmetry": "Au", "relative_intensity": 28, "raman_active": false, "kinetic_energy": "O 68%, V 31%"}, {"frequency_cm-1": 586, "symmetry": "Au", "relative_intensity": 95, "raman_active": false, "kinetic_energy": "O 71%, V 29%", "motion": "stretches V–O"}, {"frequency_cm-1": 608, "symmetry": "Ag", "relative_intensity": null, "raman_active": true, "kinetic_energy": "O 89%", "motion": "stretches V–O"}, {"frequency_cm-1": 668, "symmetry": "Au", "relative_intensity": 13, "raman_active": false, "kinetic_energy": "O 72%, V 28%", "motion": "stretches V–O"}, {"frequency_cm-1": 690, "symmetry": "Au", "relative_intensity": 100, "raman_active": false, "kinetic_energy": "O 76%, V 24%", "motion": "stretches V–O"}, {"frequency_cm-1": 709, "symmetry": "Ag", "relative_intensity": null, "raman_active": true, "kinetic_energy": "O 76%, V 24%", "motion": "stretches V–O"}, {"frequency_cm-1": 739, "symmetry": "Ag", "relative_intensity": null, "raman_active": true, "kinetic_energy": "O 79%, V 21%", "motion": "stretches V–O"}, {"frequency_cm-1": 760, "symmetry": "Au", "relative_intensity": 26, "raman_active": false, "kinetic_energy": "O 82%, V 18%", "motion": "stretches V–O"}, {"frequency_cm-1": 785, "symmetry": "Au", "relative_intensity": 77, "raman_active": false, "kinetic_energy": "O 79%, V 21%", "motion": "stretches V–O"}, {"frequency_cm-1": 801, "symmetry": "Ag", "relative_intensity": null, "raman_active": true, "kinetic_energy": "O 78%, V 22%", "motion": "stretches V–O"}, {"frequency_cm-1": 815, "symmetry": "Ag", "relative_intensity": null, "raman_active": true, "kinetic_energy": "O 70%, V 30%", "motion": "stretches V–O"}, {"frequency_cm-1": 829, "symmetry": "Ag", "relative_intensity": null, "raman_active": true, "kinetic_energy": "O 74%, V 25%", "motion": "stretches V–O"}, {"frequency_cm-1": 844, "symmetry": "Au", "relative_intensity": 90, "raman_active": false, "kinetic_energy": "O 69%, V 31%", "motion": "stretches V–O"}, {"frequency_cm-1": 865, "symmetry": "Au", "relative_intensity": 11, "raman_active": false, "kinetic_energy": "O 89%", "motion": "stretches V–O"}, {"frequency_cm-1": 873, "symmetry": "Ag", "relative_intensity": null, "raman_active": true, "kinetic_energy": "O 90%", "motion": "stretches V–O"}, {"frequency_cm-1": 959, "symmetry": "Au", "relative_intensity": 22, "raman_active": false, "kinetic_energy": "O 80%, V 20%", "motion": "stretches V–O"}, {"frequency_cm-1": 962, "symmetry": "Ag", "relative_intensity": null, "raman_active": true, "kinetic_energy": "O 81%, V 19%", "motion": "stretches V–O"}, {"frequency_cm-1": 989, "symmetry": "Ag", "relative_intensity": null, "raman_active": true, "kinetic_energy": "O 78%, V 22%", "motion": "stretches V–O"}, {"frequency_cm-1": 991, "symmetry": "Au", "relative_intensity": 19, "raman_active": false, "kinetic_energy": "O 76%, V 24%", "motion": "stretches V–O"}]}, "ground_state": {"method": "r²SCAN+U", "program": "dft", "energy_above_hull_meV_per_atom": 0, "magnetic_order": "ferromagnetic", "kind_of_order_is_decided_in_this_method": false}, "notes_on_the_results": {"notes": ["The second strongest line, at 586 cm⁻¹, is 95% as strong as the strongest, so a small error could make them change places.", "The Born charges, as means over directions and each element's atoms, are 2.56 for Co, 4.83 for V and −2.04 for O. A line's dipole needn't follow from the mean Born charges, since their principal values run from 1.96 to 2.98 for Co, from 3.68 to 5.91 for V and from −4.68 to −0.61 for O.", "The remaining notes are on the crystal's structure and ground state.", "The magnetic order is undecided, since the lowest states are too close to rank with confidence."]}, "run_times": {"this_property": ["r²SCAN+U finite-difference Γ-point phonons with their ground state (27 atoms, 60 k-points, spin-polarised): 38 min on 16 vCPUs (AMD EPYC).", "r²SCAN+U single point with Berry-phase polarisation, 40 runs (27 atoms, 96 k-points, spin-polarised): 2.0 to 15 min each on 4 vCPUs, summing to 2.8 h.", "r²SCAN+U single point with Berry-phase polarisation, 41 runs (27 atoms, 96 k-points, spin-polarised): 38 s to 1.7 min each on 16 vCPUs, summing to 47 min.", "r²SCAN+U single point with Berry-phase polarisation (27 atoms, 96 k-points, spin-polarised): 6 s on one H100 GPU.", "HSE06 single point (27 atoms, 16 k-points, spin-polarised): 15 min on 16 vCPUs (AMD EPYC).", "HSE06 DFPT permittivity and Born charges with their ground state (27 atoms, 16 k-points, further k-points of its own for the field's response, spin-polarised): 6.5 min on 32 vCPUs (AMD EPYC).", "Together these used 41 vCPU-hours and 6 s of an H100."]}}